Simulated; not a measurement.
{"formula": "CrMn2Zn", "space_group": "P4/mmm", "property": "optical response and colour of a metal", "method": {"name": "r²SCAN", "program": "dft", "known_error": "In our tests on 21 metals, its reflectance near 633 nm missed the measured one by 4 percentage points in the median, but by 19 to 28 in copper, TiN and AuAl₂, and in an earlier test by 38 in VN."}, "notes": ["The spectrum is that of independent particles, without local fields or spin–orbit coupling. The free electrons' damping isn't calculated, but taken as 0.1 eV. The transitions between bands are smeared by 0.1 eV, and their lifetimes, which would smooth peaks and dips, are left out.", "A reflectance is a flat surface's at normal incidence, and the colour is that of its mirror reflection in daylight. They and ε are means over polarisations. The film is free-standing and has that mean ε, and the sunlight is AM1.5G. The sphere is far smaller than the wavelength, and a value for a range is a mean over photon energy. The dip is the lowest clear local minimum from 390 to 750 nm, and its place is only rough.", "These are the figures of the magnetic order that is given, and can change much with that order. The plasma energy and colour can be far off if the moments are false.", "The lowest plasmon is taken as the first energy at which ε₁ rises through zero with an ε₂ under 2, or under 5 if that zero is sharp. The strongest peak of energy loss can lie far higher. Over 8 eV ε₁ often grazes zero, so the plasmon can be many eV wide, and another zero could have counted. Its energy hasn't been tested against measurement.", "The remaining notes are on the crystal's structure and ground state.", "r²SCAN puts the magnetic metals Cr, Fe and Co too low in energy beside many of their compounds, so one that has been made can seem unstable, most of all where that element is among its competing phases.", "r²SCAN can give a metal moments that are too large, or that the real one lacks, and can choose the wrong order.", "r²SCAN's large moments on Mn made several metals' volumes over 5% too large in our tests."], "structure": {"cell": {"a": 3.029, "c": 6.172}, "sites": [["Cr", "1a", 0, 0, 0], ["Mn", "2h", 0.5, 0.5, 0.2487], ["Zn", "1b", 0, 0, 0.5]], "relaxed_in": "r²SCAN", "starting_structure": "a calculated one from the Alexandria database"}, "values": {"unscreened_plasma_energy_of_free_electrons_eV": 4.61, "least_unscreened_plasma_energy_over_polarisations_eV": 4.41, "polarisation_of_plasmon_and_onset": "none, as they are those of the mean ε", "lowest_plasmon_eV": 14.28, "interband_onset_eV": null, "reflectance_percent": {"450 nm": 39, "550 nm": 45, "633 nm": 49, "650 nm": 50}, "permittivity_at_633_nm": {"ε1": -0.13, "ε2": 14}, "dip_in_reflectance": {"wavelength_nm": 460, "reflectance_percent": 39}, "interband_ε2": {"0.5 eV": 28, "0.75 eV": 22, "1 eV": 28, "1.25 eV": 23, "1.5 eV": 21, "2 eV": 14, "3 eV": 13, "5 eV": 7.9}, "plasmonic_quality_−ε1/ε2_at_633_nm": 0.01, "colour_CIELAB": {"L*": 73, "a*": 2, "b*": 6, "C*": 6}, "sunlight_absorbed_by_an_opaque_piece_percent": 47, "daylight_through_a_10_nm_film_percent": 33, "width_of_hyperbolic_range_eV": 0.0, "absorption_of_a_small_sphere_in_water_um2_per_um3": {"400 to 700 nm": 16, "700 to 1350 nm": 6.4}, "mean_interband_ε2_from_800_to_2500_nm": 23}, "ground_state": {"method": "r²SCAN", "program": "dft", "energy_above_hull_meV_per_atom": 9, "magnetic_order": "ferrimagnetic"}, "notes_on_the_results": {"notes": ["The free electrons' plasma energy is 4.61 eV (4.7 across c and 4.4 along c). The mean ε₁ first rises through zero at 1.27 eV, but with an ε₂ of 24 that is too damped to count as a plasmon. The lowest zero that is sharp, or has little loss, is the plasmon at 14.28 eV.", "Up to 8 eV, the mean ε₂ of the transitions between bands has local peaks of 31 at 0.9 eV, 16 at 3.7 eV and 6.9 at 6.6 eV. It is already over 1 at 0.3 eV, the lowest energy that is looked at, so no onset is given. A clear window, in which it stays under 1 just above the plasmon, is looked for only where the plasmon lies under 5 eV.", "At 633 nm, by axis, ε is 2.0 + 14i across c and −4.3 + 14i along c. Depending on the polarisation, it reflects 46% across c and 55% along c, a contrast of 9 points.", "The absorption of a small sphere of it in water has no strong, clear peak between 0.5 and 5 eV, but rises to 66 μm² per μm³ by 5 eV. The sphere's plasmon needs ε₁ near −3.5 and a small ε₂.", "From 1.69 eV to 2.31 eV, ε₁ is negative for one polarisation and positive for another, and that is the widest of several such stretches. But to count as hyperbolic it has to be larger in size than ε₂ in both, and no such range is 0.05 eV wide. Within that stretch it comes nearest at 2.08 eV, where ε is 3.2 + 14i across c and −3.3 + 12i along c."]}, "run_times": {"this_property": ["r²SCAN single point with independent-particle optics (4 atoms, 3,584 k-points, 1,792-point k-mesh for the optics, 66 bands, k·p interpolation between the k-points, spin-polarised): 1.8 min on 4 vCPUs (Intel Xeon)."]}}